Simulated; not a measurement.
{"formula": "ZrNbW4", "space_group": "F-43m", "property": "electric field gradients and quadrupole couplings", "method": {"name": "r²SCAN", "program": "dft", "known_error": "In our tests on 74 crystals, 83 quadrupole couplings of various elements lay typically 10% from the measured ones, and within 25% four times in five, though small ones can be far off."}, "notes": ["The gradients are for atoms at rest. Vzz is the tensor's principal value of largest size.", "Spin–orbit coupling is left out, which can move the gradients at and beside W. In our tests it moved some heavy elements' by next to nothing, and Bi's in Bi₂Se₃ by over half.", "We haven't compared a gradient at W with measurement, so the known error doesn't cover it."], "structure": {"cell": {"a": 7.551}, "sites": [["Zr", "4a", 0, 0, 0], ["Nb", "4c", 0.25, 0.25, 0.25], ["W", "16e", 0.6249, 0.6249, 0.6249]], "relaxed_in": "r²SCAN", "starting_structure": "a calculated one from the Alexandria database"}, "values": {"sites": {"Zr": {"Vzz_1e21_V_per_m2": 0.0}, "Nb": {"Vzz_1e21_V_per_m2": 0.0}, "W": {"Vzz_1e21_V_per_m2": -17.1, "asymmetry": 0.0, "Vzz_axis": "along ⟨111⟩"}}}, "ground_state": {"method": "r²SCAN", "program": "dft", "energy_above_hull_meV_per_atom": 69, "magnetic_order": "none"}, "notes_on_the_results": {"notes": ["Among the atoms of W, Vzz lies along 4 different directions.", "By Löwdin's projections, W's d orbitals hold 5.05 electrons, and dxy + dx²−y² − (dxz + dyz)/2 − dz² is −0.06, with z along the axis of Vzz. These counts move charge from anions to cations, so they compare only between sites with like neighbours, and to about 0.03 electron. A positive imbalance makes Vzz more positive, but uneven p orbitals, which aren't counted, often outweigh it."]}, "run_times": {"this_property": ["r²SCAN single point with electric field gradients, 2 runs (6 atoms): 14 s (12×12×12 k-mesh) and 16 s (15×15×15 k-mesh) on 4 vCPUs (AMD EPYC).", "r²SCAN single point (6 atoms, 9×9×9 k-mesh): 8 s on 4 vCPUs (AMD EPYC).", "Together these used 2.5 vCPU-minutes."]}}